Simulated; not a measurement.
{"formula": "C30H32N2O8", "space_group": "P-1", "property": "band gap", "method": {"name": "HSE06, without phonons or spin–orbit coupling, but for the values that name the coupling", "program": "dft", "known_error": ""}, "notes": ["Coordinates of k are in the reciprocal axes of the conventional cell."], "caution": "The crystal's structure or ground state is in some doubt; see the notes after the results.", "values": {"band_gap_eV": 3.06, "gap_type": "indirect, but nearly direct", "valence_top_at": "zone-boundary point k = (0, 0.5, 0)", "conduction_bottom_at": "zone-boundary point k = (0.5, 0.5, −0.5)", "least_direct_gap_eV": 3.08, "least_direct_gap_at": "zone-boundary point k = (0, 0.5, 0)", "band_gap_with_spin_orbit_eV": 3.06}, "structure": {"cell": {"a": 7.81, "b": 9.05, "c": 9.669, "alpha": 106.8, "beta": 103.98, "gamma": 89.08}, "sites": [["C", "2i", 0.0281, 0.0131, 0.0795], ["C", "2i", 0.0634, 0.9435, 0.2884], ["C", "2i", 0.116, 0.14, 0.2015], ["C", "2i", 0.1355, 0.0929, 0.3341], ["C", "2i", 0.1563, 0.3282, 0.5514], ["C", "2i", 0.194, 0.2808, 0.1933], ["C", "2i", 0.1992, 0.1769, 0.4929], ["C", "2i", 0.2107, 0.4, 0.705], ["C", "2i", 0.2367, 0.6285, 0.9076], ["C", "2i", 0.2962, 0.6298, 0.3598], ["C", "2i", 0.2927, 0.0956, 0.5883], ["C", "2i", 0.301, 0.32, 0.8007], ["C", "2i", 0.3391, 0.1667, 0.7412], ["C", "2i", 0.4037, 0.492, 0.3153], ["C", "2i", 0.4346, 0.9322, 0.7888], ["H", "2i", 0.0453, 0.8695, 0.354], ["H", "2i", 0.0602, 0.2062, 0.9293], ["H", "2i", 0.0819, 0.3912, 0.4793], ["H", "2i", 0.1672, 0.6155, 0.2808], ["H", "2i", 0.1794, 0.576, 0.976], ["H", "2i", 0.1979, 0.7468, 0.9226], ["H", "2i", 0.2759, 0.6457, 0.4711], ["H", "2i", 0.3247, -0.0219, 0.5412], ["H", "2i", 0.3365, 0.3703, 0.9203], ["H", "2i", 0.3665, 0.7334, 0.3604], ["H", "2i", 0.3808, 0.6285, 0.9404], ["H", "2i", 0.3031, 0.8738, 0.7367], ["H", "2i", 0.4242, 0.4768, 0.2047], ["H", "2i", 0.5033, 0.1046, 0.1139], ["H", "2i", 0.4833, 0.0958, 0.2911], ["H", "2i", 0.4684, 0.4978, 0.6057], ["O", "2i", 0.1597, 0.3333, 0.0861], ["O", "2i", 0.171, 0.5502, 0.7527], ["O", "2i", 0.3187, 0.3513, 0.3162], ["O", "2i", 0.4209, 0.0952, 0.843], ["N", "2i", -0.0019, 0.1015, 0.8616]], "relaxed_in": "r²SCAN+rVV10", "starting_structure": "a measured one from the Crystallography Open Database"}, "ground_state": {"method": "r²SCAN+rVV10", "program": "dft", "energy_above_hull_meV_per_atom": 203, "band_gap_eV": 2.43, "magnetic_order": "none"}, "notes_on_the_results": {"notes": ["Spin–orbit coupling doesn't change the gap in r²SCAN on this structure, and so is taken not to change HSE06's.", "The remaining notes are on the crystal's structure and ground state.", "Its volume ends 6% smaller and its cell's a ends 7% shorter than in the measured structure from which it began. The calculation leaves out thermal and zero-point expansion."]}, "run_times": {"this_property": ["HSE06 single point with band energies (72 atoms, 18 k-points, bands at 7 k-points): 1.7 min on 32 vCPUs (Intel Xeon).", "r²SCAN single point, 2 runs (72 atoms): 10 s (18 k-points) and 28 s (75 k-points) on 16 vCPUs (Intel Xeon).", "r²SCAN single point with band energies, 2 runs (72 atoms, 18 k-points): 12 s (bands at 53 k-points) and 26 s (bands at 77 k-points) on 16 vCPUs.", "r²SCAN+SOC single point with band energies (72 atoms, 18 k-points, with a search for the band edges over many further k-points): 17 s on 16 vCPUs (AMD EPYC).", "Together these used 80 vCPU-minutes.", "Of these, the runs added for a study of the band edges with spin–orbit coupling (methods run: r²SCAN, r²SCAN+SOC) used 25 vCPU-minutes.", "A calculation may also rest on runs that weren't added for it."]}}